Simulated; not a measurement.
{"material": "amorphous SiO₂/largely crystalline HfO₂ with an oxide layer of C, at 10.9×10¹⁴ cations/cm²", "family": "thinner and thicker dipole layers between amorphous silica and largely crystalline hafnia", "design": {"dopant": "C", "codopant": null, "share": 50, "cations": 12}, "added_cations_1e14_per_cm2": {"C": 10.88}, "method": "Learned potentials made this structure. NEP89 quenched the two films, and PET-MAD relaxed them, and then, with every mass set to 25 u, melted the middle of the stack at 5000 K, held it at 3200 K for 4.5 ps, cooled it to 1400 K in 9 ps and then to 100 K, and relaxed it. r²SCAN at 500 eV (PAW, Γ point, dipole correction) then relaxed it for up to 12 steps, towards 0.12 eV/Å. Atoms tagged 0 stayed where the potentials put them, and those tagged 2 moved as one body. The undoped stacks' and crystalline oxides' values were calculated beforehand in the DFT code, with the same PAW files. A threshold shift is the vacuum step of a blank, which is the same stack with a layer of HfO₂, less this stack's. In trials with C alone, at eight cations a cell, no chain of bonds joined the silica to the hafnia in 12 of 16 cells. The shift of such a cell is that of two separate faces with the oxide between them, and not of a bonded gate stack. About half of the carbon was free CO₂. The blank's layer has as many cations as this one. What HSE06 adds to the blank is taken from a blank with eight. No cell was tested for whether bonds still join the silica to the hafnia.", "check_against_measurements": "At this dose the method failed its check. With La, Al and Y, mean shifts from the blank were 0.37 V off, where predicting no shift gives 0.29, though the three came out in the measured order. From the stack with no layer, which wasn't the check's zero, they were 0.20 V off. The measured values were interpolated or scaled from other doses, and the other elements and quantities are unchecked at this one. No measured shift was compared for C.", "limits": "There is no silicon channel, gate metal or fixed charge, and the layer was put at the interface by hand. The potentials have no explicit long-range electrostatics. PET-MAD's energies favour large dipoles more than r²SCAN's do, so it probably exaggerates differences between layers. The slab's free faces can set its gap. The melt's height is fixed by an assumed volume for each oxide, which the added thickness mostly repeats.", "note": "This is one small glass. Its step scatters from glass to glass by 0.6 to 1.2 V, depending on the layer, so only the mean of many is a prediction. A state's shares are as the DFT code divides it among the atoms, and another division would give other shares.", "zero_of_the_shifts": "The blank only adds HfO₂ to HfO₂, which should shift nothing, yet its vacuum step lies 0.41 ± 0.05 V from that of the stack with no layer, for an unknown cause. So the zero of these shifts is unsure by about that much, and those from the blank were mostly more negative than the measured ones.", "r2SCAN": {"vacuum_step_hafnia_less_silica_eV": 1.043, "slab_gap_eV": 3.096, "highest_filled_state_shares": {"O": 0.95, "Si": 0.0, "Hf": 0.05, "C": 0.0}, "lowest_empty_state_shares": {"O": 0.72, "Si": 0.26, "Hf": 0.0, "C": 0.02}, "threshold_shift_V": -2.792, "largest_force_left_eV_per_angstrom": 1.607, "dopants": {"C": {"effective_coordination_number": 2.05, "oxygen_bond_angstrom": 1.169, "share_of_its_oxygens_on_Si": 0.0, "share_of_its_oxygens_on_Hf": 0.2}}, "Si_O_Si_bridges": 48, "oxygens_on_one_Si": 0, "O_O_bonds": 0}, "structure_from_the_learned_potentials": {"cell_angstrom": [10.5, 10.5, 32.0], "elements": "O Si O O O Si Si Si Si O O Si O O O O Si O O O O O O Si O Si O O O O O Si O O O O Si O O Si O O Si O Si Si O O O Si Si Si Si O Si Si O Si O O O Si Si O O O O O O O O O O Hf O O O Hf Hf Hf O O O Hf O O O O Hf Hf Hf Hf O Hf Hf O O O O O Hf Hf O O O Hf Hf Hf O O O O O O O Hf O O O O O O O Hf O O Hf Hf Hf O O Hf O O O O Hf O O O O O O Hf O O C O O O C O O O O C O O O C C O O C C O O C C O O O C O O O O C O C", "tags": "100111011111110000011000110101110111101010111000010100011101000001110001222211122121211111112122112221212221222211121112211212122111221122112212111111111111111111111111111111111111", "positions_angstrom": [[4.898, 10.248, 11.698], [4.524, 10.298, 5.704], [1.972, 4.996, 6.25], [3.258, 10.467, 9.712], [2.18, 5.02, 10.582], [3.979, 2.785, 11.929], [3.104, 3.962, 6.82], [10.134, 6.488, 12.064], [5.843, 9.126, 11.002], [0.899, 8.65, 10.069], [8.658, 6.187, 12.668], [0.725, 9.111, 11.62], [3.056, 1.477, 11.989], [7.162, 2.829, 10.188], [4.598, 0.019, 7.342], [3.506, 0.895, 5.041], [0.924, 6.164, 6.715], [7.426, 4.479, 6.097], [9.435, 8.549, 8.414], [0.721, 5.384, 12.623], [7.432, 9.285, 11.236], [1.912, 10.171, 6.645], [0.801, 6.593, 8.284], [9.848, 1.529, 6.048], [0.274, 7.885, 12.573], [7.454, 5.256, 12.12], [3.828, 8.836, 5.48], [7.865, 1.171, 12.049], [4.62, 3.964, 6.153], [3.091, 3.871, 12.769], [4.621, 5.795, 10.346], [10.48, 7.582, 9.261], [3.237, 8.404, 7.998], [5.517, 2.488, 12.376], [5.952, 5.553, 12.689], [3.32, 6.381, 12.558], [3.338, 0.042, 11.339], [7.57, 10.186, 7.297], [7.804, 3.735, 12.558], [2.565, 8.672, 6.524], [9.989, 10.163, 11.767], [9.697, 3.078, 6.455], [7.044, 2.527, 11.788], [5.416, 7.818, 11.787], [4.797, 6.371, 11.862], [2.15, 1.126, 5.924], [9.974, 0.565, 7.361], [9.91, 5.659, 6.331], [6.497, 2.114, 6.684], [3.574, 4.664, 9.828], [7.138, 0.727, 6.114], [8.522, 10.491, 11.163], [8.919, 4.444, 6.803], [8.658, 4.427, 8.421], [4.135, 9.626, 8.627], [7.334, 4.22, 9.354], [5.448, 9.073, 9.423], [2.269, 5.168, 12.198], [6.092, 4.233, 8.299], [2.188, 9.638, 12.037], [2.488, 2.455, 6.82], [8.942, 10.105, 8.179], [6.124, 3.7, 6.756], [1.508, 7.546, 6.041], [8.492, 1.073, 5.269], [7.366, 5.372, 10.494], [8.71, 0.33, 9.602], [9.902, 6.62, 10.449], [3.309, 4.565, 8.285], [6.03, 0.002, 5.168], [0.724, 1.404, 5.191], [4.1, 3.237, 10.378], [3.562, 2.744, 25.141], [5.312, 3.861, 25.423], [0.065, 5.271, 24.941], [5.305, 5.232, 26.892], [9.501, 6.306, 20.837], [7.142, 0.403, 22.858], [8.04, 5.447, 19.824], [7.065, 1.278, 26.532], [7.062, 0.021, 24.95], [8.77, 9.379, 23.361], [1.811, 10.482, 26.904], [5.281, 2.863, 21.689], [7.059, 7.995, 25.133], [8.774, 6.71, 23.186], [1.728, 6.548, 22.525], [10.096, 1.718, 17.758], [5.467, 8.204, 21.67], [3.494, 0.219, 22.838], [0.168, 0.08, 22.74], [1.883, 2.819, 21.681], [3.55, 5.272, 24.941], [9.079, 2.76, 21.518], [8.815, 3.86, 25.425], [8.808, 5.235, 26.893], [8.047, 6.491, 15.469], [5.418, 4.087, 23.307], [8.817, 10.482, 26.902], [5.312, 10.483, 26.905], [5.309, 9.113, 25.433], [3.362, 5.524, 22.849], [3.559, 0.02, 24.949], [3.822, 9.452, 21.126], [0.064, 2.745, 25.143], [3.555, 6.523, 26.526], [1.812, 3.862, 25.429], [8.76, 8.172, 21.727], [0.064, 0.022, 24.945], [0.058, 7.996, 25.136], [5.316, 2.425, 26.952], [1.804, 7.675, 26.956], [8.944, 1.333, 23.022], [5.159, 6.626, 22.875], [1.878, 9.448, 23.304], [3.563, 1.276, 26.532], [8.685, 4.12, 23.109], [0.215, 1.571, 21.206], [7.306, 0.762, 18.615], [1.815, 2.425, 26.959], [5.31, 7.672, 26.954], [1.95, 2.859, 19.228], [8.737, 3.689, 19.698], [7.057, 6.525, 26.521], [3.968, 4.937, 17.496], [7.055, 5.271, 24.937], [7.008, 5.528, 22.848], [8.81, 9.113, 25.429], [0.064, 1.274, 26.533], [3.568, 4.21, 21.374], [0.237, 4.067, 21.456], [0.012, 5.566, 22.74], [7.066, 2.746, 25.138], [8.805, 7.675, 26.953], [2.628, 1.248, 17.71], [1.848, 1.424, 23.11], [1.808, 9.113, 25.429], [3.558, 7.996, 25.142], [3.611, 1.68, 21.29], [1.871, 4.092, 23.353], [1.809, 5.233, 26.903], [8.813, 2.426, 26.959], [7.092, 9.47, 21.362], [0.058, 6.527, 26.526], [9.533, 3.786, 16.872], [5.315, 1.382, 23.096], [7.052, 7.065, 15.307], [0.39, 8.648, 17.187], [5.592, 2.253, 19.08], [10.281, 9.27, 21.275], [6.351, 8.351, 18.186], [0.368, 2.034, 13.642], [8.161, 9.503, 16.174], [6.923, 5.035, 17.805], [6.565, 3.582, 16.041], [6.756, 4.296, 16.914], [5.212, 0.351, 15.325], [7.054, 6.958, 21.131], [7.229, 7.609, 18.385], [3.112, 5.584, 17.05], [4.553, 1.302, 15.238], [4.149, 7.505, 20.206], [8.324, 1.18, 15.396], [9.811, 2.752, 17.323], [6.46, 1.498, 18.877], [2.383, 8.753, 19.495], [5.265, 9.362, 23.304], [3.329, 8.553, 20.188], [0.266, 2.306, 12.522], [6.711, 4.52, 21.086], [5.486, 9.083, 18.003], [0.164, 2.58, 11.398], [8.248, 0.092, 15.781], [3.902, 2.258, 15.159], [9.868, 6.746, 18.035], [7.111, 1.906, 21.375], [2.257, 6.219, 16.598], [2.289, 2.033, 18.475], [6.035, 7.61, 15.196], [10.393, 7.702, 17.618]]}, "structure_after_r2SCAN": {"cell_angstrom": [10.5, 10.5, 32.0], "elements": "O Si O O O Si Si Si Si O O Si O O O O Si O O O O O O Si O Si O O O O O Si O O O O Si O O Si O O Si O Si Si O O O Si Si Si Si O Si Si O Si O O O Si Si O O O O O O O O O O Hf O O O Hf Hf Hf O O O Hf O O O O Hf Hf Hf Hf O Hf Hf O O O O O Hf Hf O O O Hf Hf Hf O O O O O O O Hf O O O O O O O Hf O O Hf Hf Hf O O Hf O O O O Hf O O O O O O Hf O O C O O O C O O O O C O O O C C O O C C O O C C O O O C O O O O C O C", "tags": "100111011111110000011000110101110111101010111000010100011101000001110001222211122121211111112122112221212221222211121112211212122111221122112212111111111111111111111111111111111111", "positions_angstrom": [[4.884, 10.312, 11.673], [4.524, 10.298, 5.704], [1.972, 4.996, 6.25], [3.245, 10.488, 9.681], [2.179, 5.035, 10.59], [3.988, 2.837, 11.942], [3.104, 3.962, 6.82], [10.13, 6.518, 12.078], [5.83, 9.17, 11.014], [0.896, 8.662, 10.07], [8.646, 6.232, 12.67], [0.721, 9.146, 11.615], [3.037, 1.548, 11.905], [7.155, 2.851, 10.2], [4.598, 0.019, 7.342], [3.506, 0.895, 5.041], [0.924, 6.164, 6.715], [7.426, 4.479, 6.097], [9.435, 8.549, 8.414], [0.717, 5.417, 12.635], [7.419, 9.326, 11.241], [1.912, 10.171, 6.645], [0.801, 6.593, 8.284], [9.848, 1.529, 6.048], [0.277, 7.917, 12.565], [7.447, 5.295, 12.117], [3.828, 8.836, 5.48], [7.87, 1.209, 12.043], [4.62, 3.964, 6.153], [3.08, 3.9, 12.79], [4.586, 5.913, 10.304], [10.482, 7.588, 9.264], [3.237, 8.404, 7.998], [5.514, 2.507, 12.399], [5.929, 5.586, 12.639], [3.307, 6.411, 12.545], [3.325, 0.098, 11.305], [7.57, 10.186, 7.297], [7.793, 3.777, 12.559], [2.565, 8.672, 6.524], [9.983, 10.192, 11.763], [9.697, 3.078, 6.455], [7.037, 2.56, 11.805], [5.39, 7.883, 11.824], [4.777, 6.431, 11.842], [2.15, 1.126, 5.924], [9.974, 0.565, 7.361], [9.91, 5.659, 6.331], [6.497, 2.114, 6.684], [3.579, 4.73, 9.825], [7.138, 0.727, 6.114], [8.519, 10.525, 11.164], [8.919, 4.444, 6.803], [8.658, 4.427, 8.421], [4.135, 9.626, 8.627], [7.333, 4.234, 9.356], [5.439, 9.081, 9.434], [2.262, 5.194, 12.207], [6.092, 4.233, 8.299], [2.181, 9.694, 12.014], [2.488, 2.455, 6.82], [8.942, 10.105, 8.179], [6.124, 3.7, 6.756], [1.508, 7.546, 6.041], [8.492, 1.073, 5.269], [7.369, 5.395, 10.485], [8.708, 0.34, 9.596], [9.912, 6.632, 10.457], [3.309, 4.565, 8.285], [6.03, 0.002, 5.168], [0.724, 1.404, 5.191], [4.165, 3.346, 10.414], [3.787, 1.882, 25.321], [5.537, 2.998, 25.602], [0.29, 4.408, 25.12], [5.531, 4.369, 27.071], [9.788, 5.431, 21.018], [7.351, -0.474, 23.04], [8.319, 4.574, 20.034], [7.29, 0.415, 26.711], [7.288, -0.841, 25.13], [8.996, 8.509, 23.522], [2.036, 9.619, 27.083], [5.513, 1.997, 21.886], [7.285, 7.132, 25.312], [8.987, 5.844, 23.347], [1.973, 5.654, 22.674], [10.427, 1.25, 17.4], [5.725, 7.374, 21.734], [3.719, -0.657, 23.026], [0.392, -0.793, 22.92], [2.105, 1.937, 21.874], [3.776, 4.409, 25.12], [9.291, 1.886, 21.703], [9.041, 2.997, 25.605], [9.034, 4.372, 27.072], [7.24, 5.768, 15.466], [5.617, 3.258, 23.487], [9.043, 9.62, 27.082], [5.538, 9.62, 27.085], [5.535, 8.25, 25.612], [3.601, 4.634, 23.041], [3.784, -0.842, 25.128], [3.986, 8.559, 21.333], [0.29, 1.882, 25.322], [3.781, 5.66, 26.706], [2.038, 3.0, 25.608], [9.0, 7.31, 21.891], [0.289, -0.84, 25.124], [0.284, 7.134, 25.315], [5.541, 1.562, 27.131], [2.03, 6.813, 27.135], [9.156, 0.466, 23.191], [5.368, 5.773, 22.887], [2.098, 8.588, 23.484], [3.789, 0.413, 26.711], [8.923, 3.256, 23.293], [0.438, 0.695, 21.389], [7.635, 0.363, 18.61], [2.04, 1.562, 27.139], [5.535, 6.81, 27.133], [2.177, 1.99, 19.388], [8.957, 2.794, 19.83], [7.282, 5.663, 26.701], [3.844, 4.337, 18.24], [7.28, 4.408, 25.116], [7.234, 4.678, 23.047], [9.036, 8.25, 25.608], [0.29, 0.411, 26.712], [3.796, 3.342, 21.537], [0.46, 3.18, 21.628], [0.249, 4.679, 22.92], [7.292, 1.883, 25.318], [9.031, 6.812, 27.132], [3.142, 0.576, 17.859], [2.077, 0.558, 23.294], [2.033, 8.25, 25.609], [3.783, 7.133, 25.321], [3.845, 0.801, 21.456], [2.095, 3.218, 23.525], [2.034, 4.37, 27.082], [9.039, 1.563, 27.138], [7.344, 8.618, 21.514], [0.284, 5.664, 26.705], [9.33, 3.209, 16.82], [5.536, 0.541, 23.297], [6.301, 6.451, 15.393], [-0.167, 7.705, 17.507], [5.862, 1.684, 19.322], [10.52, 8.397, 21.44], [6.15, 8.338, 18.041], [0.293, 2.124, 13.898], [8.007, 8.968, 15.625], [6.826, 4.44, 18.206], [6.144, 2.997, 16.523], [6.488, 3.707, 17.36], [5.251, -0.067, 15.124], [7.318, 6.115, 21.189], [6.949, 7.498, 18.066], [2.828, 4.878, 18.069], [4.473, 0.792, 15.05], [4.654, 7.041, 19.944], [8.217, 0.746, 15.222], [9.876, 2.23, 17.13], [6.782, 1.019, 19.024], [2.789, 8.237, 19.422], [5.52, 8.499, 23.426], [3.706, 7.954, 20.134], [0.203, 2.38, 12.772], [7.012, 3.629, 21.323], [5.379, 9.194, 17.987], [0.117, 2.638, 11.64], [8.111, -0.392, 15.428], [3.695, 1.652, 14.954], [9.24, 5.801, 18.256], [7.319, 1.003, 21.532], [1.805, 5.39, 17.866], [2.674, 1.26, 18.64], [5.357, 7.121, 15.323], [9.802, 6.765, 17.895]]}, "run_times": ["melt and quench of 2 cells with the learned potential PET-MAD, 64 runs (180 atoms): 2,877 to 6,051 s each on 4 vCPUs (AMD EPYC, Intel Xeon).", "r²SCAN relaxation, 117 runs (180 atoms): 285 to 1,718 s each on 16 vCPUs (AMD EPYC, Intel Xeon).", "HSE06 single point, 3 runs (180 atoms): 545 to 676 s each on 16 vCPUs (AMD EPYC).", "r²SCAN relaxation, 4 runs (180 atoms): 902 to 1,943 s each on 16 vCPUs (AMD EPYC, Intel Xeon)."]}